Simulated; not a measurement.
{"formula": "CuGa5Te8", "space_group": "P-42m", "property": "lattice thermal conductivity", "of": {"temperature_K": 300}, "method": {"name": "the phonons' Boltzmann equation with three-phonon, four-phonon and isotope scattering, and wave-like tunnelling between branches, on forces from r²SCAN+rVV10", "program": "The DFT code, phono3py 4.13 and FourPhonon 1.3, with our own scripts for the force constants", "known_error": "In our test of r²SCAN near 300 K on 44 crystals that are bonded in three dimensions, it lay typically 13% above single crystals' measured values and 50% above polycrystals', and one in ten was off by a factor of 2."}, "notes": ["The crystal is taken as perfectly ordered, and any mixing of its elements on one kind of site, as in a solid solution, would usually lower the conductivity, and greatly if their masses differ widely.", "The conductivity is a mean over directions, for the perfect lattice as it is at 0 K, whether or not that survives to this temperature.", "The force constants were fitted to the forces in 100 randomly displaced supercells, with Born charges found by perturbation theory with r²SCAN.", "The strongest bonds set the cubic forces' share, which says little of a loosely held atom.", "The carriers' medians are weighted by the heat that each mode carries, and that of the free path needn't be the product of the other two. These medians follow whichever modes still carry the heat, so more scattering can raise them.", "Branches are counted from the lowest at each wavevector.", "The phonons' mesh has 605 wavevectors, and a listed mode's share of the heat is that of all its equivalent wavevectors together. The modes nearest Γ also stand for the longer waves that the mesh misses, so their shares, and those of the lowest frequencies, depend on the mesh.", "Tunnelling between branches is in the conductivity, and is left out of the shares of the heat and of the medians.", "An element's sites are numbered in the order in which the structure lists them.", "Wavevectors q are in the reciprocal axes of the conventional cell.", "The values leave out spin–orbit coupling.", "The remaining notes are on the crystal's structure and ground state.", "r²SCAN+rVV10 puts Cu's and Ag's filled d levels too high, so such a compound's gap is typically 0.6 to 1.1 eV too narrow, and can close.", "With spin–orbit coupling a gap in r²SCAN+rVV10 is usually too narrow, so it needn't be nearer the real one than the gap without."], "caution": "The crystal's structure or ground state is in some doubt; see the notes after the results.", "structure": {"cell": {"a": 5.9, "c": 11.951}, "sites": [["Cu", "1a", 0, 0, 0], ["Ga", "1b", 0.5, 0.5, 0.5], ["Ga", "4m", 0, 0.5, 0.2437], ["Te", "4n", 0.2311, 0.2311, 0.3838], ["Te", "4n", 0.261, 0.261, 0.8867]], "relaxed_in": "r²SCAN+rVV10", "starting_structure": "a calculated one from the Materials Project"}, "values": {"conductivity_W_per_m_K": 4.7, "conductivity_by_axis_W_per_m_K": {"a": 5.1, "b": 5.1, "c": 4.0}, "isotopically_pure_conductivity_W_per_m_K": 4.8, "conductivity_in_100_nm_grains_W_per_m_K": 2.7, "conductivity_by_axis_within_one_100_nm_grain_W_per_m_K": {"a": 3.0, "b": 3.0, "c": 2.0}, "frequency_below_which_heat_is_carried_in_100_nm_grains_cm-1": {"50%": 42, "90%": 74}, "percent_of_heat_by_the_lowest_three_branches_in_100_nm_grains": 50, "lattice_thermal_diffusivity_mm2_per_s": 3.5, "isochoric_heat_capacity_MJ_per_m3_K": 1.34, "heat_carriers": {"median_free_path_nm": 74, "median_speed_km_per_s": 1.7, "median_lifetime_ps": 41, "percent_of_heat_capacity_that_carries_half_the_heat": 1.4}, "frequency_below_which_heat_is_carried_cm-1": {"50%": 33, "90%": 67}, "percent_of_heat_by_frequency_cm-1": {"0 to 20": 22, "20 to 30": 20, "30 to 40": 23, "40 to 50": 13, "50 to 60": 7, "60 to 70": 8, "70 to 80": 4, "over 80": 4}, "percent_of_heat_by_branch": {"1": 25, "2": 19, "3": 21, "4": 7, "5": 5, "6": 2, "7 to 42": 20}, "modes_that_carry_the_most_heat": [{"branch": 3, "at": "q = (1/11, 0, 0)", "equivalent_wavevectors": 4, "frequency_cm-1": 16, "speed_km_per_s": 3.1, "lifetime_ps": 140, "percent_of_heat": 3.5}, {"branch": 3, "at": "q = (1/11, 0, 1/5)", "equivalent_wavevectors": 8, "frequency_cm-1": 26, "speed_km_per_s": 3.2, "lifetime_ps": 66, "percent_of_heat": 3.1}, {"branch": 1, "at": "q = (1/11, 0, 1/5)", "equivalent_wavevectors": 8, "frequency_cm-1": 12, "speed_km_per_s": 1.6, "lifetime_ps": 220, "percent_of_heat": 2.4}, {"branch": 1, "at": "q = (1/11, 0, 0)", "equivalent_wavevectors": 4, "frequency_cm-1": 11, "speed_km_per_s": 2.2, "lifetime_ps": 180, "percent_of_heat": 2.2}, {"branch": 2, "at": "q = (1/11, 0, 1/5)", "equivalent_wavevectors": 8, "frequency_cm-1": 18, "speed_km_per_s": 2.3, "lifetime_ps": 78, "percent_of_heat": 1.8}, {"branch": 3, "at": "q = (1/11, 1/11, 1/5)", "equivalent_wavevectors": 8, "frequency_cm-1": 34, "speed_km_per_s": 3.3, "lifetime_ps": 42, "percent_of_heat": 1.8}, {"branch": 3, "at": "q = (0, 0, 1/5)", "equivalent_wavevectors": 2, "frequency_cm-1": 17, "speed_km_per_s": 3.1, "lifetime_ps": 140, "percent_of_heat": 1.8}, {"branch": 3, "at": "q = (1/11, 1/11, 0)", "equivalent_wavevectors": 4, "frequency_cm-1": 27, "speed_km_per_s": 3.4, "lifetime_ps": 71, "percent_of_heat": 1.8}], "heat_capacity_weighted_anharmonic_linewidth_percent_of_frequency": 1.2, "cubic_forces_at_classical_thermal_displacements_percent_of_harmonic": 19, "four_phonon_percent_of_heat_carrying_phonons_scattering": 8, "tunnelling_percent_of_conductivity": 2}, "ground_state": {"method": "r²SCAN+rVV10", "program": "dft", "energy_above_hull_meV_per_atom": 7, "magnetic_order": "none"}, "notes_on_the_results": {"notes": ["The conductivity would be 10% higher without four-phonon scattering, and 2% lower in the relaxation-time approximation.", "Our own correction for the longest sound waves, which phono3py's mesh samples poorly, gives 10% of the conductivity.", "The grains' walls are taken to scatter every phonon. The conductivity in grains includes 0.09 W/(m K) of tunnelling, which was calculated again with the walls' scattering added to the modes' widths. The values by axis within one grain include tunnelling.", "By the fitted force constants, the lowest optical mode at Γ is 45 cm⁻¹, moving the atoms mostly perpendicular to c, with 72% of its kinetic energy on Te (53% on Te2 and 19% on Te1) and 19% on Cu; and the lowest mode of the waves that double the cell, at Z, is 27 cm⁻¹, moving the atoms mostly perpendicular to c, with 70% of its kinetic energy on Te (52% on Te1 and 18% on Te2) and 28% on Ga (19% on Ga2). Under 40 cm⁻¹ the fit can be off by tens of cm⁻¹, and can hide a weak instability. A mode can be low because its atoms are heavy, so these shares needn't show which atom is held most loosely.", "A separate calculation of its harmonic spectrum, by frozen waves, found no imaginary mode at its own wavevectors.", "The remaining notes are on the crystal's structure and ground state.", "The crystal lies 7 meV per atom above another structure of this formula, one built by analogy with a form of CuIn₅Te₈, in space group C2."]}, "run_times": {"this_property": ["Drawing of randomly displaced supercells: 2 s on 4 vCPUs (Intel Xeon).", "r²SCAN+rVV10 single point, 104 runs: from 8 s (56 atoms, 3 k-points) to 83 s (70 atoms, 6 k-points) on 16 vCPUs, summing to 55 min.", "r²SCAN DFPT permittivity and Born charges with their ground state (14 atoms, 100 k-points, further k-points of its own for the field's response): 4.0 min on 16 vCPUs (Intel Xeon).", "phono3py and FourPhonon, phonon Boltzmann transport with three-phonon scattering and randomly sampled four-phonon processes, after a fit of force constants to given forces (14 atoms, 605 three-phonon q-points): 4.1 min on 16 vCPUs (AMD EPYC).", "Together these used 17 vCPU-hours."]}}